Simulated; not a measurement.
{"formula": "NaSmSe2", "space_group": "R-3m", "property": "point defect", "of": {"defect": "N on Se's site"}, "method": {"name": "r²SCAN+rVV10 supercell at one k-point, searched from several starting structures in PBEsol, corrected for its size, and set against HSE06's band edges", "program": "VASP 6.6.1, with our DFT code for the band edges and the permittivity, and pydefect 0.10.1 for the correction", "known_error": "Twenty-four acceptors' levels were 0.26 eV from measured ones on average, and mostly too deep, and localised holes were up to 0.8 eV too deep; formation energies were 0.5 eV off for Schottky and Frenkel pairs, nearly all in halides, and a like calculation of neutral oxygen vacancies was 0.8 eV off."}, "notes": ["Charges from +3 to −1 were calculated, in a supercell of 48 atoms whose images lie 11.1 Å apart. There, at one mean-value k-point, away from Γ, VASP relaxed 19 defect structures with PBEsol, and then, with r²SCAN+rVV10, the best at each charge that the defect held. A relaxation stops, often at its first step in the second functional, once it is predicted to gain under 4 meV more in the first or 8 meV in the second, and that gain is counted. One that runs out of steps may have up to 50 meV left. The size correction (after Kumagai and Oba) uses a static permittivity of 9.2 to 16.2 by axis.", "The competing phases have Sm only as trivalent, so a real phase with another valence could raise the defect's least cost.", "N₂ is taken as no richer than at 1000 K and 1 bar, and all else is at 0 K.", "The remaining notes are on the crystal's structure and ground state.", "Sm is calculated as trivalent, with its 4f electrons held in the core, so their moment and levels are left out. Its PAW file is pslibrary's, regenerated with an added f projector that was set by agreement with VASP.", "Sm's empty 4f level may really lie below the conduction band, and narrow the gap.", "The gap in r²SCAN+rVV10 is usually too narrow, unless a real 4f level lies inside it."], "caution": "Some of these results are doubtful; see the notes after them.", "values": {"host_band_gap_eV": 2.54, "stable_charges": null, "transition_levels": [{"charges": "+2/+1", "above_valence_band_eV": null, "below_conduction_band_eV": null}, {"charges": "+1/0", "above_valence_band_eV": null, "below_conduction_band_eV": null}, {"charges": "0/-1", "above_valence_band_eV": 0.38, "below_conduction_band_eV": 2.17, "kind": "hole localised at the defect"}], "formation_energy_with_fermi_level_at_valence_band_top_eV": {"+2": 1.55, "+1": null, "0": 2.21, "-1": 2.59}, "formation_energy_with_fermi_level_in_mid_gap_eV": 1.32, "growth_for_these_energies": {"favours_the_defect": "most", "chemical_potentials_from_elements_at_0_K_eV": {"N": -1.03, "Se": -2.28}, "in_equilibrium_with": ["N₂ gas at 1000 K and 1 bar", "solid Na₂Se from the Materials Project", "solid SmN from the Materials Project"]}, "unpaired_electrons": {"+2": 1, "+1": 0, "0": 1, "-1": 0}}, "structure": {"cell": {"a": 4.191, "c": 20.617}, "sites": [["Na", "3a", 0, 0, 0], ["Sm", "3b", 0, 0, 0.5], ["Se", "6c", 0, 0, 0.2458]], "relaxed_in": "r²SCAN+rVV10", "starting_structure": "a calculated one from the Materials Project"}, "ground_state": {"method": "r²SCAN+rVV10", "program": "our DFT code", "energy_above_hull_meV_per_atom": 0, "magnetic_order_without_4f_moments": "none"}, "notes_on_the_results": {"notes": ["Aligned by the mean electrostatic potential, HSE06's valence-band top lies 0.27 eV below r²SCAN+rVV10's, and its conduction-band bottom 0.17 eV above r²SCAN+rVV10's, whose gap is 2.10 eV with the supercell's settings. The 4f electrons of Sm are held in the core, so any band edge, level or trapping that they would bring is left out. Unless it is said below, a deep level stays put while those edges move, so its depth changes by that edge's shift.", "At the level (0/−1) the hole is localised on a single N (one with 3 Sm neighbours). Its energy is taken from the orbital that it empties, in the distorted cell with that orbital filled, since r²SCAN would spread it out, and moves with the valence-band top from r²SCAN to HSE06. In our tests holes that spread this far over their neighbours came out 0.2 to 0.3 eV too deep in a cell of the usual size.", "At a charge of −1, it has 3 Sm at 2.25 Å, where Se had 3 Sm at 2.92 Å and 3 Na at 3.02 Å (of which 3 Na are now 3.64 Å away), and lies 0.8 Å off the site. At a charge of +2, with one unpaired electron and 66% of the atoms' spin on one N, it has 1 Se at 1.88 Å and 2 Sm at 2.33 Å, where Se had 3 Sm at 2.92 Å and 3 Na at 3.02 Å (of which 3 Na are now 3.81 to 5.05 Å away and 1 Sm is now 3.92 Å away), and lies 2.2 Å off the site. At a charge of 0 the defect has the localised hole. 44% of its orbital is on one N, with 14% on one Se nearby. The N's 3 bonds to Sm, of 2.25 Å, lengthen by 0.08 Å.", "The following capture's numbers are only for information, and aren't settled, since the carrier is loosely trapped, and in GaN such a one's emission came out 0.8 eV too low. At a charge of 0 the defect can capture an electron from the conduction-band bottom, which frees 2.16 eV. The atoms then move, by 2.7 amu^½ Å in mass-weighted distance, and give 0.48 eV to phonons, so the emission peaks at 1.68 eV. Of that relaxation, 0.18 eV is the correction for the cell's size, mostly for the ions' polarisation beyond it. The motion and its forces are only those within the cell. By the forces that set off that motion, the phonons' mean energy is 22 meV, and so the Huang–Rhys factor is 22. That makes the band 0.24 eV wide at half its height in the cold, and 0.38 eV at 300 K. The two states' parabolas cross 1.5 eV up, which is the classical barrier to capture without light. Any error in HSE06's gap passes into these energies.", "The closed shell at a charge of +1 came out unstable beside a stable open one, from whose structure it wasn't started. So a lower form or spin of it may have been missed, and its energy and levels aren't settled.", "These numbers aren't settled, and are only for information. The charges that came out stable are +2, 0 and −1. With the Fermi level at the valence-band top, the formation energy came out at 2.04 eV at a charge of +1. Counted from the valence-band top, the runs put the level (+2/0) at 0.33 eV.", "Its structure at a charge of +1 isn't described here, and may differ by bonds that are broken or made. At a charge of +2 it has moved so far that it is really an interstitial beside a vacancy. Only the nearest neighbours are listed, so longer bonds may be left out. HSE06 often makes so wide a gap too narrow, by a few tenths of an eV or, in the widest, by over 2 eV, so levels may lie further from one edge or both than is given, and one just inside the true gap may be missed. The edges' error also passes into the formation energies of charged states, and of those with a shallow or localised carrier.", "The remaining notes are on the crystal's structure and ground state.", "An estimate puts this formula's other structure higher. It rests on a stored DFT result in VASP's r²SCAN+rVV10, shifted by a fit to the scale of our DFT code's r²SCAN+rVV10. Only the shift depends on a structure that a learned potential relaxed."]}, "run_times": {"this_property": ["Our DFT code, r²SCAN single point, 2 runs (4 atoms): 6 s (108 k-points) and 8 s (392 k-points) on 4 vCPUs (AMD EPYC).", "Our DFT code, r²SCAN single point with band energies, 3 runs (4 atoms): from 5 s (196 k-points, bands at 4 k-points) to 9 s (108 k-points, bands at 68 k-points) on 4 vCPUs (AMD EPYC), summing to 20 s.", "Our DFT code, HSE06 single point with band energies (4 atoms, 108 k-points, bands at 1 k-point): 18 s on 16 vCPUs (AMD EPYC).", "Our DFT code, r²SCAN DFPT Γ-point phonons, permittivity and Born charges with their ground state (4 atoms, 196 k-points, 256-point k-mesh for the field's response in a reduced basis, 1,944-point k-mesh for the sum of the electric susceptibility): 4.8 min on 4 vCPUs (AMD EPYC).", "pydefect, finite-size charge corrections, 29 runs: 2 to 4 s each on 4 vCPUs (AMD EPYC), summing to 75 s.", "Its runs, timed or not, include those on the perfect crystal, and any on an element, but not those behind its hull of competing phases."]}}